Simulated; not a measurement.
{"material": "amorphous SiO₂/largely crystalline HfO₂ with an oxide layer of 75% Po and 25% Lu", "family": "dipole layers between amorphous silica and largely crystalline hafnia", "design": {"dopant": "Lu", "codopant": "Po", "share": 75}, "added_cations_1e14_per_cm2": {"Lu": 1.81, "Po": 5.44}, "method": "Learned potentials made this structure. NEP89 quenched the two films, and PET-MAD relaxed them, and then, with every mass set to 25 u, melted the middle of the stack at 5000 K, held it at 3200 K for 4.5 ps, cooled it to 1400 K in 9 ps and then to 100 K, and relaxed it. r²SCAN at 500 eV (PAW, Γ point, dipole correction) then relaxed it for up to 12 steps, towards 0.12 eV/Å. Atoms tagged 0 stayed where the potentials put them, and those tagged 2 moved as one body. The undoped stacks' and crystalline oxides' values were calculated beforehand in the DFT code, with the same PAW files. A threshold shift is the vacuum step of a blank, which is the same stack with a layer of HfO₂, less this stack's.", "check_against_measurements": "This method missed its check: for six elements, differences between mean shifts were 0.32 V off, where 0.25 was allowed and predicting no change gives 0.44. That supports a large change's direction, and not its size. The other quantities are unchecked. No measured shift was compared for Lu. No measured shift was compared for Po.", "limits": "There is no silicon channel, gate metal or fixed charge, and the layer was put at the interface by hand. The potentials have no explicit long-range electrostatics. PET-MAD's energies favour large dipoles more than r²SCAN's do, so it probably exaggerates differences between layers. The slab's free faces can set its gap. The melt's height is fixed by an assumed volume for each oxide, which the added thickness mostly repeats.", "note": "This is one small glass. Its step scatters from glass to glass by 0.6 to 1.2 V, depending on the layer, so only the mean of many is a prediction. A state's shares are as the DFT code divides it among the atoms, and another division would give other shares.", "zero_of_the_shifts": "The blank only adds HfO₂ to HfO₂, which should shift nothing, yet its vacuum step lies 0.26 ± 0.05 V from that of the stack with no layer, for an unknown cause. So the zero of these shifts is unsure by about that much, and those from the blank were mostly more negative than the measured ones.", "threshold_shift_of_all_cells_V": {"mean": -0.796, "standard_error": 0.071, "cells": 125, "mean_from_the_stack_with_no_layer": -0.527}, "r2SCAN": {"vacuum_step_hafnia_less_silica_eV": -0.735, "slab_gap_eV": 3.332, "highest_filled_state_shares": {"O": 0.95, "Si": 0.0, "Hf": 0.05, "Po": 0.0, "Lu": 0.0}, "lowest_empty_state_shares": {"O": 0.5, "Si": 0.01, "Hf": 0.04, "Po": 0.43, "Lu": 0.02}, "threshold_shift_V": -0.91, "largest_force_left_eV_per_angstrom": 0.089, "dopants": {"Lu": {"effective_coordination_number": 4.9, "oxygen_bond_angstrom": 2.165, "share_of_its_oxygens_on_Si": 0.3, "share_of_its_oxygens_on_Hf": 0.6}, "Po": {"effective_coordination_number": 3.62, "oxygen_bond_angstrom": 2.088, "share_of_its_oxygens_on_Si": 0.05, "share_of_its_oxygens_on_Hf": 0.8}}, "Si_O_Si_bridges": 45, "oxygens_on_one_Si": 6, "O_O_bonds": 0}, "structure_from_the_learned_potentials": {"cell_angstrom": [10.5, 10.5, 30.0], "elements": "O O O O O O Si Si Si O O O Si O Si Si Si Si O O O O O Si O O O Si O O Si O O O Si O O O Si O O Si O O O O O Si Si O Si O O O O O Si O O Si O Si O Si Si Si O O Si O O O O Hf Hf O Hf Hf O O Hf O O O Hf O O O O O O O Hf O Hf O O O O O Hf Hf O O O Hf Hf Hf O Hf O Hf O O O Hf O Hf O O O O O Hf O O O O O Hf O O Hf O Hf O O O Hf O O Hf Hf O Po Lu O O O O Po O Lu O O O O O Po Po O Po Po O O O O", "tags": "11001100000011010001100001110101101101101100000100001011100001010101011112222112122221212122212121222122211211112112121221211112221211111111221211111111111111111111111", "positions_angstrom": [[9.082, 4.113, 11.943], [0.72, 5.74, 12.42], [2.245, 6.961, 6.248], [9.739, 0.756, 5.462], [0.071, 1.589, 10.981], [6.748, 10.25, 10.717], [4.377, 3.445, 7.03], [8.325, 4.834, 6.81], [2.793, 5.748, 7.177], [3.972, 4.904, 6.398], [1.731, 2.239, 9.1], [9.006, 8.667, 5.79], [3.148, 0.705, 11.798], [4.738, 9.0, 12.964], [6.05, 4.673, 9.038], [7.64, 0.366, 11.952], [5.438, 9.182, 6.866], [8.047, 7.608, 6.587], [8.058, 1.578, 7.233], [2.566, 2.233, 11.505], [4.16, 7.663, 10.939], [2.16, 9.079, 7.999], [0.265, 2.458, 7.038], [9.608, 6.411, 8.821], [4.755, 3.789, 8.59], [6.683, 4.278, 12.73], [3.57, 9.499, 18.588], [0.202, 0.002, 11.319], [3.973, 8.956, 6.191], [3.849, 0.92, 13.251], [6.451, 1.424, 7.11], [7.665, 1.973, 11.72], [3.053, 5.374, 10.977], [10.213, 9.863, 7.669], [10.229, 5.061, 11.325], [0.72, 4.07, 10.53], [1.187, 9.284, 5.592], [5.496, 5.962, 9.771], [6.829, 5.638, 13.689], [9.506, 5.06, 7.923], [9.488, 6.127, 10.389], [2.396, 5.532, 12.498], [5.422, 9.258, 8.509], [1.712, 4.614, 7.649], [3.032, 2.526, 6.916], [6.487, 8.022, 6.46], [5.645, 2.652, 6.398], [3.94, 6.371, 10.004], [9.346, 2.083, 6.372], [3.34, 6.514, 8.489], [2.411, 8.58, 6.463], [6.914, 4.845, 7.657], [7.027, 0.139, 13.447], [8.411, 7.38, 8.196], [0.358, 9.481, 10.091], [8.78, 3.698, 18.119], [1.29, 2.573, 10.576], [0.404, 7.352, 8.592], [8.251, 6.157, 5.873], [1.647, 2.975, 7.671], [6.047, 0.08, 6.307], [4.399, 7.518, 12.572], [5.942, 1.275, 8.643], [7.561, 3.568, 11.593], [10.173, 9.781, 6.048], [5.528, 10.497, 9.632], [8.738, 3.546, 5.889], [4.156, 0.278, 10.548], [0.667, 8.96, 8.613], [7.053, 3.937, 10.102], [1.71, 10.365, 12.007], [8.751, 7.024, 16.65], [4.695, 1.238, 15.73], [1.959, 4.518, 23.006], [8.956, 4.512, 23.012], [0.207, 0.377, 22.714], [0.212, 7.102, 24.107], [7.491, 7.806, 20.31], [9.839, 4.763, 15.527], [7.21, 5.627, 22.727], [5.222, 2.244, 17.499], [7.21, 0.378, 22.721], [5.461, 5.958, 24.538], [0.191, 3.099, 22.523], [3.708, 1.849, 24.107], [3.726, 8.975, 15.555], [1.957, 0.709, 24.524], [8.959, 2.348, 14.95], [5.456, 3.146, 24.491], [3.37, 4.425, 18.859], [1.967, 8.402, 24.47], [3.726, 8.351, 22.519], [0.203, 1.85, 24.106], [0.487, 4.98, 18.978], [3.717, 7.104, 24.106], [3.136, 6.86, 20.016], [8.962, 8.399, 24.484], [8.162, 6.526, 13.59], [1.963, 5.962, 24.53], [1.95, 3.148, 24.473], [5.462, 9.764, 23.002], [0.108, 3.117, 20.269], [8.958, 0.704, 24.532], [3.711, 0.378, 22.712], [5.467, 8.4, 24.482], [3.409, 3.094, 20.432], [2.08, 0.436, 19.152], [5.462, 4.513, 23.015], [2.615, 4.279, 13.469], [4.841, 5.851, 19.337], [8.41, 9.669, 20.754], [4.976, 10.08, 14.588], [5.453, 0.704, 24.53], [9.388, 7.348, 19.802], [1.195, 7.856, 18.678], [7.206, 1.85, 24.114], [5.573, 10.001, 20.9], [8.958, 9.763, 23.005], [1.224, 7.291, 16.11], [8.965, 5.956, 24.536], [3.716, 3.099, 22.526], [5.517, 6.494, 13.177], [3.714, 5.626, 22.722], [7.865, 3.705, 16.371], [3.711, 3.39, 16.561], [5.265, 4.262, 20.702], [1.449, 9.92, 17.275], [8.949, 3.147, 24.49], [7.204, 3.097, 22.529], [1.96, 9.768, 22.999], [6.998, 5.935, 19.244], [0.208, 5.624, 22.721], [3.946, 8.691, 20.388], [6.199, 4.011, 17.721], [7.302, 0.784, 20.614], [1.415, 2.585, 15.422], [8.821, 2.058, 20.387], [6.424, 1.99, 19.293], [2.779, 8.26, 17.071], [7.142, 8.673, 18.484], [0.206, 8.349, 22.521], [7.214, 7.104, 24.113], [7.497, 3.885, 19.576], [7.216, 8.348, 22.524], [1.869, 4.156, 17.383], [3.404, 2.626, 14.606], [6.75, 5.009, 15.204], [9.566, 9.336, 15.476], [3.795, 1.708, 18.951], [6.555, 9.312, 15.773], [6.66, 7.528, 16.869], [1.85, 4.328, 20.98], [8.105, 0.344, 15.27], [2.251, 9.72, 20.827], [2.969, 6.914, 13.109], [4.453, 6.997, 17.631], [1.783, 1.839, 20.673], [9.217, 10.264, 12.004], [0.785, 6.568, 20.237], [0.029, 3.418, 14.21], [0.042, 0.14, 19.28], [10.155, 9.128, 18.03], [9.926, 7.294, 15.0], [1.171, 2.564, 18.391], [5.506, 7.341, 20.581], [9.067, 4.509, 20.87], [7.078, 1.845, 16.52]]}, "structure_after_r2SCAN": {"cell_angstrom": [10.5, 10.5, 30.0], "elements": "O O O O O O Si Si Si O O O Si O Si Si Si Si O O O O O Si O O O Si O O Si O O O Si O O O Si O O Si O O O O O Si Si O Si O O O O O Si O O Si O Si O Si Si Si O O Si O O O O Hf Hf O Hf Hf O O Hf O O O Hf O O O O O O O Hf O Hf O O O O O Hf Hf O O O Hf Hf Hf O Hf O Hf O O O Hf O Hf O O O O O Hf O O O O O Hf O O Hf O Hf O O O Hf O O Hf Hf O Po Lu O O O O Po O Lu O O O O O Po Po O Po Po O O O O", "tags": "11001100000011010001100001110101101101101100000100001011100001010101011112222112122221212122212121222122211211112112121221211112221211111111221211111111111111111111111", "positions_angstrom": [[9.083, 4.137, 11.926], [0.701, 5.831, 12.388], [2.245, 6.961, 6.248], [9.739, 0.756, 5.462], [0.068, 1.625, 10.97], [6.745, 10.259, 10.7], [4.377, 3.445, 7.03], [8.325, 4.834, 6.81], [2.793, 5.748, 7.177], [3.972, 4.904, 6.398], [1.731, 2.239, 9.1], [9.006, 8.667, 5.79], [3.142, 0.748, 11.742], [4.811, 9.021, 12.946], [6.05, 4.673, 9.038], [7.638, 0.388, 11.923], [5.438, 9.182, 6.866], [8.047, 7.608, 6.587], [8.058, 1.578, 7.233], [2.564, 2.283, 11.486], [4.185, 7.711, 10.902], [2.16, 9.079, 7.999], [0.265, 2.458, 7.038], [9.608, 6.411, 8.821], [4.755, 3.789, 8.59], [6.671, 4.297, 12.654], [3.414, 9.788, 18.406], [0.196, 0.035, 11.299], [3.973, 8.956, 6.191], [3.867, 0.975, 13.169], [6.451, 1.424, 7.11], [7.693, 1.988, 11.663], [3.031, 5.442, 10.961], [10.213, 9.863, 7.669], [10.219, 5.105, 11.322], [0.718, 4.112, 10.53], [1.187, 9.284, 5.592], [5.497, 5.956, 9.779], [6.847, 5.656, 13.61], [9.506, 5.06, 7.923], [9.458, 6.147, 10.382], [2.372, 5.636, 12.471], [5.422, 9.258, 8.509], [1.712, 4.614, 7.649], [3.032, 2.526, 6.916], [6.487, 8.022, 6.46], [5.645, 2.652, 6.398], [3.95, 6.404, 9.994], [9.346, 2.083, 6.372], [3.34, 6.514, 8.489], [2.411, 8.58, 6.463], [6.914, 4.845, 7.657], [6.999, 0.21, 13.401], [8.411, 7.38, 8.196], [0.362, 9.5, 10.083], [8.736, 3.844, 18.139], [1.281, 2.614, 10.564], [0.404, 7.352, 8.592], [8.251, 6.157, 5.873], [1.647, 2.975, 7.671], [6.047, 0.08, 6.307], [4.429, 7.559, 12.534], [5.942, 1.275, 8.643], [7.576, 3.577, 11.55], [10.173, 9.781, 6.048], [5.527, 10.5, 9.621], [8.738, 3.546, 5.889], [4.144, 0.309, 10.502], [0.667, 8.96, 8.613], [7.082, 3.933, 10.057], [1.712, 10.407, 11.974], [8.683, 7.071, 16.597], [4.727, 1.39, 15.639], [1.804, 4.832, 22.818], [8.801, 4.826, 22.824], [0.052, 0.691, 22.526], [0.057, 7.416, 23.919], [7.331, 8.087, 20.187], [9.9, 4.718, 15.503], [7.055, 5.941, 22.539], [5.137, 2.473, 17.371], [7.055, 0.692, 22.533], [5.306, 6.272, 24.35], [0.036, 3.412, 22.335], [3.553, 2.163, 23.919], [3.459, 9.22, 15.409], [1.802, 1.023, 24.336], [8.921, 2.356, 14.89], [5.3, 3.46, 24.304], [3.237, 4.706, 18.674], [1.812, 8.716, 24.282], [3.571, 8.665, 22.331], [0.048, 2.164, 23.918], [0.388, 5.274, 18.704], [3.562, 7.418, 23.919], [2.948, 7.179, 19.841], [8.807, 8.713, 24.296], [8.183, 6.539, 13.504], [1.808, 6.276, 24.342], [1.795, 3.462, 24.285], [5.307, 10.077, 22.815], [-0.106, 3.396, 20.005], [8.803, 1.018, 24.344], [3.556, 0.692, 22.524], [5.312, 8.714, 24.294], [3.23, 3.377, 20.264], [1.921, 0.748, 18.93], [5.306, 4.827, 22.827], [2.569, 4.381, 13.43], [4.637, 6.166, 19.235], [8.252, 9.953, 20.524], [4.882, 10.163, 14.542], [5.298, 1.017, 24.342], [9.209, 7.594, 19.738], [0.994, 8.167, 18.583], [7.051, 2.164, 23.926], [5.412, 10.3, 20.715], [8.802, 10.077, 22.817], [1.171, 7.318, 16.053], [8.81, 6.27, 24.348], [3.561, 3.413, 22.338], [5.518, 6.502, 13.125], [3.559, 5.94, 22.534], [7.903, 3.774, 16.337], [3.659, 3.605, 16.399], [5.126, 4.58, 20.536], [1.235, 10.131, 17.119], [8.794, 3.461, 24.302], [7.049, 3.41, 22.341], [1.805, 10.081, 22.811], [6.801, 6.23, 19.029], [0.053, 5.938, 22.533], [3.78, 9.021, 20.22], [6.199, 4.205, 17.565], [7.146, 1.069, 20.459], [1.398, 2.524, 15.247], [8.645, 2.349, 20.321], [6.221, 2.315, 19.229], [2.593, 8.488, 16.96], [7.016, 8.883, 18.327], [0.051, 8.663, 22.333], [7.059, 7.417, 23.926], [7.308, 4.168, 19.476], [7.061, 8.662, 22.336], [1.79, 4.4, 17.194], [3.382, 2.719, 14.49], [6.803, 5.016, 15.11], [9.453, 9.388, 15.416], [3.64, 1.999, 18.777], [6.416, 9.346, 15.69], [6.567, 7.584, 16.846], [1.678, 4.644, 20.771], [7.98, 0.396, 15.257], [2.09, 10.056, 20.631], [2.975, 7.008, 13.072], [4.372, 7.264, 17.474], [1.608, 2.168, 20.448], [9.213, 10.286, 11.978], [0.616, 6.777, 20.065], [-0.016, 3.377, 14.151], [-0.133, 0.512, 19.103], [9.966, 9.411, 18.0], [9.845, 7.375, 14.984], [1.033, 2.809, 18.131], [5.335, 7.651, 20.434], [8.948, 4.842, 20.67], [7.077, 1.946, 16.56]]}, "run_times": ["melt and quench of 2 cells with the learned potential PET-MAD, 64 runs (167 atoms): 2,198 to 5,566 s each on 4 vCPUs (AMD EPYC, Intel Xeon).", "r²SCAN relaxation, 126 runs (167 atoms): 464 to 2,508 s each on 16 vCPUs (AMD EPYC, Intel Xeon).", "HSE06 single point, 4 runs (167 atoms): 649 to 1,400 s each on 16 vCPUs (AMD EPYC, Intel Xeon)."]}